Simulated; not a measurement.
{"what": "The passage of one Al atom through monolayer h-BN with a divacancy.", "series": ["Metals through monolayer h-BN with a divacancy (the metal changes)", "Al through openings in monolayer h-BN (the opening changes)", "Al through sheets with a divacancy (the sheet changes)"], "method": "Plane-wave PAW DFT in our DFT code, with a smooth cutoff about 510 eV, Gaussian smearing of 0.01 eV, a dipole correction and a search for lower electronic states at each minimum and top. Structures, and every value that names no other method, are from r²SCAN+rVV10 on Γ alone, at its own lattice constant. The values of HSE06+rVV10, rev-vdW-DF2, RPBE are single points at those structures, and not their own minima or saddles. HSE06's rVV10 has our DFT code's own fitted damping. RPBE has no dispersion. The periodic cell is neutral, with one guest, and the sheet free-standing, with no substrate, metal film or field. Energies are static, with no zero-point or thermal terms, and with collinear spin and no spin–orbit coupling.", "search": "The learned potential PET-MAD-S 1.6 proposed the structures: it dropped the atom on up to ten spots of each face (or of one, where they're alike) and put it at 16 random places in the sheet, all within 2.5 Å of the defect's middle, and relaxed 1 way through, of which 1 had its minima relaxed in DFT. The minima and tops given here were then relaxed in r²SCAN+rVV10, with every atom free and the cell fixed, the tops by a climbing elastic band. The atom was also dropped into the widest channel in r²SCAN+rVV10 itself. The path is the lowest over all those hops, which may be joined through copies by symmetry. Hops that looked far lower than the highest weren't climbed. No path was tried on which the atom stays behind in place of one of the sheet's, so a lower route may exist.", "lab_check": "The barriers are unchecked, as we found no measured one for a metal's passage through a known opening. Against related measurements, mostly on supported sheets or bulk crystals, r²SCAN+rVV10 missed two of our marks. Taking a top under the free atom's energy plus 0.3 eV as passable, it gave 4 of 5 reported outcomes (3 of them inferred with DFT's help), but not the only one that was blocked, Au at bilayer silica. For K on graphene it gave a binding 46% (0.46 eV) stronger, and a height just over 7% lower, than those on graphite, against marks of 25% and 7%. It met our marks on 6 bond lengths in graphene's holes (1.2% off on average; 4 are EXAFS fits of N-doped carbon powders) and on adatoms' sites and magnetism (5 of 6 right, but not Co's site).", "known_errors": "The search can miss a lower path or minimum. A second one, with other random starts and twice the effort, moved 5 of 58 random cases' barriers by over 0.1 eV: one down by 0.4 eV (53%), and four up by 8 to 14%. Another learned potential led DFT to a barrier over 0.1 eV lower in 2 of 27 (by 4 to 5%), and to such a deeper minimum in 1 of 28 (by 7% of its binding). Cells about twice as large moved 10 barriers by 0.05 eV on average (1.5% of their mean, but 45% of the smallest), and their binding energies by up to 7%, though the cases that depend most on the k-mesh weren't among them. In 4 cases VASP, on the same structures, differed by up to 0.02 eV in the barrier (at most 8%) and up to 0.13 eV in the binding energy (29% of that one).", "definitions": "A minimum counts if the guest has pulled none of the sheet's atoms from its place and lies within 3.3 Å of the defect's axis, or else only where no other was found. A landing is the lowest such one that an atom dropped from that side relaxed into, which can lie within the sheet, or at which the proposed paths stopped at over 0.5 Å from the middle on that side, if the way from there has the same top. A barrier is the path's top over that landing, so it leaves out the energy to get away again afterwards. The binding energy is the free atom's and the empty sheet's, less that of the deepest minimum that counts, which needn't lie on the path. A height is over the sheet's middle plane, as that lies about the atom. The solid metal is fcc Al.", "empty_sheet": {"cell": "B35N35", "unstrained_lattice_constant_A": 2.499, "faces_are_alike": true, "widest_straight_channel_radius_to_the_nuclei_A": 1.9, "buckling_A": 0.02, "cell_moment_muB": {"r²SCAN+rVV10": 0.0, "HSE06+rVV10": 0.0, "rev-vdW-DF2": 0.0, "RPBE": 0.0}, "highest_filled_and_lowest_empty_level_from_the_upper_vacuum_eV": {"r²SCAN+rVV10": [-6.04, -4.43], "HSE06+rVV10": [-6.59, -4.02]}, "about": "This is the lowest form that was found from starts near the plain cut. One whose atoms have hopped to other sites could be lower.", "largest_move_as_the_opening_relaxed_A": 0.24}, "free_atom_moment_muB": {"r²SCAN+rVV10": 1.0, "HSE06+rVV10": 1.0, "rev-vdW-DF2": 1.0, "RPBE": 1.0}, "outcome": "From above the atom relaxes as far as it does from below, so no barrier was found on the way in. What holds it back is the depth of its minimum. Another drop stopped further out, at a height of 0.8 Å and 0.3 eV higher in r²SCAN+rVV10, and the hop in from there wasn't climbed. In r²SCAN+rVV10 the opening holds the atom 8.0 eV more tightly than the perfect sheet does, so getting away costs more than passing.", "energies": {"barrier_from_above_eV": {"r²SCAN+rVV10": 0.0}, "binding_energy_eV": {"r²SCAN+rVV10": 8.29, "HSE06+rVV10": 8.43, "rev-vdW-DF2": 7.65, "RPBE": 7.0}, "deepest_minimum_over_the_solid_metal_eV": {"r²SCAN+rVV10": -4.56}, "deepest_minimum_over_an_adatom_on_the_perfect_sheet_eV": {"r²SCAN+rVV10": -7.99, "HSE06+rVV10": -8.11, "rev-vdW-DF2": -7.33, "RPBE": -7.04}}, "agreement": {"binding_energy": "The 4 functionals span 1.43 eV (17% of r²SCAN+rVV10's value), and agree on the sign."}, "landing_from_above": {"height_A": 0.01, "nearest_neighbours_A": {"N": [1.78, 1.78], "B": [2.19, 2.2]}, "guest_hirshfeld_moment_muB": 0.2, "guest_bader_charge_e": 2.3, "largest_move_of_a_sheet_atom_A": 0.41, "cell_moment_muB": {"r²SCAN+rVV10": 1.0, "HSE06+rVV10": 1.0, "rev-vdW-DF2": 1.0, "RPBE": 1.0}, "highest_filled_and_lowest_empty_level_from_the_upper_vacuum_eV": {"r²SCAN+rVV10": [-4.36, -2.66], "HSE06+rVV10": [-4.76, -2.56]}}, "structures": {"about": "Cartesian positions in Å, from r²SCAN+rVV10, of the guest and of 24 of the sheet's atoms about its way.", "cell": [[14.996, 0.0, 0.0], [-7.498, 12.987, 0.0], [0.0, 0.0, 14.0]], "empty": ["B -1.95 2.53 0.00", "N -0.71 1.88 0.00", "N -1.90 3.98 0.00", "B 1.90 -3.95 0.00", "B 0.79 -1.63 0.00", "N 1.93 -2.51 0.00", "B 1.81 0.13 0.00", "N 3.14 -0.41 0.00", "B 0.60 2.41 0.00", "N 1.81 1.63 0.00", "B -0.63 4.66 0.00", "N 0.61 3.90 0.00", "B 3.19 -1.84 0.00", "B 4.37 0.33 0.00", "B 3.07 2.43 0.00", "N -4.39 -0.34 0.00", "B -4.35 -1.78 0.00", "N -3.07 -2.48 0.00", "B -3.17 0.42 0.00", "N -1.98 -0.32 -0.01", "N -3.20 1.85 0.00", "B -0.57 -3.87 0.00", "B -1.79 -1.72 0.00", "N -0.51 -2.38 0.00"], "landing_from_above": ["Al -0.25 0.14 0.02", "B -1.84 2.53 -0.08", "N -0.57 1.89 -0.17", "N -1.87 3.98 -0.08", "B 1.87 -3.97 -0.11", "B 0.59 -1.87 -0.26", "N 1.86 -2.52 -0.16", "B 1.91 0.42 0.28", "N 3.11 -0.35 0.17", "B 0.64 2.60 -0.06", "N 1.89 1.84 0.06", "B -0.62 4.71 -0.08", "N 0.65 4.02 -0.06", "B 3.10 -1.79 0.00", "B 4.37 0.37 0.11", "B 3.15 2.55 0.03", "N -4.38 -0.37 0.09", "B -4.39 -1.82 0.07", "N -3.16 -2.57 0.05", "B -3.11 0.33 0.11", "N -1.92 -0.45 0.20", "N -3.09 1.79 0.01", "B -0.63 -4.00 -0.03", "B -1.93 -1.85 0.07", "N -0.65 -2.56 -0.05"]}, "run_times": ["relaxation with r²SCAN+rVV10 in our DFT code (2 atoms): 4 s on 8 vCPUs (AMD EPYC).", "starting structures, relaxed by the learned potential PET-MAD-S 1.6 (70 atoms): 67 s on 4 vCPUs (AMD EPYC).", "r²SCAN+rVV10 relaxations in our DFT code, with searches for lower electronic states, 21 runs (70 to 71 atoms): 45 to 178 s each on 16 vCPUs (AMD EPYC).", "a search for resting places and paths, by the learned potential PET-MAD-S 1.6 (71 atoms): 106 s on 8 vCPUs (Intel Xeon).", "single points in our DFT code, with searches for lower electronic states, by r²SCAN+rVV10, rev-vdW-DF2, RPBE, 3 runs (1 to 71 atoms): 96 to 500 s each on 16 vCPUs (AMD EPYC).", "HSE06+rVV10 single point in our DFT code, started from r²SCAN+rVV10's, with searches for lower electronic states (71 atoms): 378 s on 16 vCPUs (AMD EPYC).", "HSE06+rVV10 single point in our DFT code, started from r²SCAN+rVV10's, with searches for lower electronic states, 2 runs (1 to 70 atoms): 25 to 45 s each on one H200.", "r²SCAN+rVV10 relaxation of the solid metal in our DFT code (1 atoms): 8 s on 8 vCPUs (AMD EPYC)."]}